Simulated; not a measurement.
{"formula": "Fe5Pt6Cu", "space_group": "Cmmm", "property": "magnetocrystalline anisotropy and orbital moments", "method": {"name": "r²SCAN with spin–orbit coupling, in the projected form, by second variation, summed by tetrahedra", "program": "dft", "known_error": "On 20 ferromagnetic metals in our tests, given their measured structures and orders, it had the measured easy direction for 16 and the anisotropy constant within a factor of two for 10, but another order can reverse its sign. r²SCAN has no unique form for spins that can tilt. On 60 random magnets with small cells, in the DFT code but with smearing, older PAW data and coarser k-meshes, the spin–orbit part in its multicollinear form, which we trust less, differed from the projected form's by a median of 21%, and had the other sign for 6. In the projected form, second variation came within 10% of self-consistent runs for 56 of the 58 of those that had both."}, "notes": ["The anisotropy field is 2K/M, the magnetic hardness is √(K/μ₀M²), and the bound on the energy product is for a coercivity as large as that field.", "With so heavy an element, second variation can be a third off a self-consistent result.", "The anisotropy is for 0 K, and includes the dipolar energy. We haven't tested the orbital moments against measurements.", "An element's sites are numbered as they come in the structure.", "The remaining notes are on the crystal's structure and ground state.", "r²SCAN puts the magnetic metals Cr, Fe and Co too low in energy beside many of their compounds, so one that has been made can seem unstable, most of all where that element is among its competing phases.", "r²SCAN can give a metal moments that are too large, or that the real one lacks, and can choose the wrong order."], "structure": {"cell": {"a": 3.914, "b": 11.699, "c": 7.286}, "sites": [["Fe", "2a", 0, 0, 0], ["Fe", "4i", 0, 0.326, 0], ["Fe", "4j", 0, 0.3403, 0.5], ["Pt", "4l", 0, 0.5, 0.2448], ["Pt", "8n", 0, 0.1672, 0.2568], ["Cu", "2d", 0, 0, 0.5]], "relaxed_in": "r²SCAN", "starting_structure": "a calculated one from the Alexandria database"}, "values": {"anisotropy_constant_MJ_per_m3": 4.38, "anisotropy_energy_meV_per_magnetic_atom": 0.91, "easy_axis": "c", "hard_axis": "b", "direction_is_clear_of_the_k_point_error": true, "anisotropy_field_T": 8.4, "magnetic_hardness_parameter": 1.79, "bound_on_the_energy_product_kJ_per_m3": 342, "spin_magnetisation_T": 1.31, "orbital_moments_μB": {"spins along c": {"Fe1": 0.076, "Fe2": 0.074, "Fe3": 0.069, "Pt1": 0.088, "Pt2": 0.088, "Cu": 0.002}, "spins along a": {"Fe1": 0.064, "Fe2": 0.077, "Fe3": 0.082, "Pt1": 0.09, "Pt2": 0.087, "Cu": -0.004}}}, "ground_state": {"method": "r²SCAN", "program": "dft", "energy_above_hull_meV_per_atom": 13, "magnetic_order": "ferromagnetic"}, "notes_on_the_results": {"notes": ["Spin–orbit coupling is added to the collinear state by second variation. In r²SCAN the spin moments within atomic spheres are Fe1 3.37, Fe2 3.28, Fe3 3.42, Pt1 0.42, Pt2 0.42, Cu 0.07 μB. The magnetic atoms are taken to be those of Fe1, Fe2 and Fe3.", "The easiest direction is c. Spins along a cost 0.91 meV per magnetic atom more, and along b, the hardest, 0.94. The barrier between the first two is K = 4.38 MJ/m³, to within about 0.11 from the k-points and how they are summed.", "In meV per magnetic atom, the energy along a less that along c is made of +0.95 from spin–orbit coupling in second variation with smearing, −0.01 from removing the smearing and −0.03 from the dipolar fields between the atoms (without a sample's shape). Half the change in each element's spin–orbit energy is Fe −0.40, Pt +1.21, Cu −0.02. That splits what two elements cause together equally between them, and would add up to the first part if second order were exact.", "Orbital moments are means over a site's atoms, projected on orthogonalised (Löwdin) atomic orbitals, in second variation, and positive where parallel to the atom's spin.", "The dipolar part is summed over the spin density of the run without spin–orbit coupling. It leaves out each atom's field on itself, taking an atom to be all the points that lie nearest to it.", "In its projected form, r²SCAN sees the spin density only along the direction that is being tested, so a tilt of the spins away from that direction has no exchange field.", "The finest k-mesh has 8,100 points. The directions' energies are summed on it by tetrahedra, which have no smearing but converge more slowly with the k-mesh. The density, the spin and orbital moments and the elements' shares have a Gaussian smearing of 0.1 eV. The PAW data and the cutoff, of 627 eV, are the defaults of the DFT code."]}, "run_times": {"this_property": ["r²SCAN single point (12 atoms, 300 k-points, spin-polarised): 79 s on 8 vCPUs (Intel Xeon).", "NumPy and SciPy, dipolar sum over the spin density: 8 s on 8 vCPUs (Intel Xeon).", "r²SCAN single point with force-theorem magnetic anisotropy, continued from the converged state, 2 runs (12 atoms, 300 k-points, spin-polarised): 6.9 min (2,400-point k-mesh for the non-self-consistent bands) and 13 min (8,100-point k-mesh for the non-self-consistent bands) on 8 vCPUs (Intel Xeon).", "Together these used 2.9 vCPU-hours."]}}